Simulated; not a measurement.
{"formula": "Sr2Fe(PO4)3", "space_group": "C2/c", "property": "Bader charges", "method": {"name": "r²SCAN+U (U = 2.5 eV on Fe), with Bader's analysis of the density", "program": "our DFT code", "known_error": "In our tests on over 100 crystals, our DFT code's and VASP's mean charges of an element differed by 0.01 e in the median, and by about 0.3 e at most, in perchlorates, where our DFT code's match a calculation with all the electrons."}, "notes": ["Sites are numbered by element in the order of the structure's list, and are given only where an element's atoms differ by 0.05 e or more.", "A Bader charge is not an oxidation state: in a salt it's usually smaller, and in an alloy it also counts how the atoms share the space.", "Our own script averages the atoms' charges, and gives any maximum of the density on a bond between two like atoms of a non-metal or metalloid to those atoms.", "The remaining notes are on the crystal's structure and ground state.", "In our tests on oxides, the gap in r²SCAN with a U missed measured ones by 0.5 eV on average, and was about as often too wide as too narrow.", "r²SCAN+U can choose the wrong magnetic order, or give one to a crystal that really has none."], "structure": {"cell": {"a": 11.135, "b": 11.469, "c": 8.884, "beta": 125.44}, "sites": [["Sr", "8f", 0.2028, 0.0391, 0.2959], ["Fe", "4c", 0.25, 0.25, 0], ["P", "4e", 0, 0.5198, 0.25], ["P", "8f", 0.0578, 0.1944, 0.5459], ["O", "8f", 0.0664, 0.4439, 0.172], ["O", "8f", 0.0887, 0.0887, 0.4681], ["O", "8f", 0.1111, 0.198, 0.0545], ["O", "8f", 0.1136, 0.3095, 0.5191], ["O", "8f", 0.136, 0.4078, 0.8938], ["O", "8f", 0.1328, 0.173, 0.7546]], "relaxed_in": "r²SCAN+U (U = 2.5 eV on Fe)", "starting_structure": "a calculated one from the Materials Project"}, "values": {"mean_charges_e": {"Sr": 1.7, "Fe": 2.07, "P": 3.87, "O": -1.42}, "charges_of_unlike_sites_e": {"O1": -1.17, "O2": -1.56, "O3": -1.5, "O4": -1.31, "O5": -1.47, "O6": -1.51}, "mean_basin_volumes_Å3": {"Sr": 16.5, "Fe": 7.5, "P": 2.9, "O": 15.2}}, "ground_state": {"method": "r²SCAN+U", "program": "our DFT code", "energy_above_hull_meV_per_atom": 133, "magnetic_order": "antiferromagnetic"}, "run_times": {"this_property": ["Our DFT code, r²SCAN+U single point with Bader charges (72 atoms, 40 k-points, spin-polarised): 3.0 min on 16 vCPUs (AMD EPYC)."]}}